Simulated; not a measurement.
{"formula": "CuPdF4", "space_group": "Pc", "property": "refractive index and optical absorption", "method": {"name": "r²SCAN by independent particles, moved to HSE06's gap, without excitons, local fields, phonons or spin–orbit coupling", "program": "dft", "known_error": "We have no test on magnets, and in our tests on 54 other crystals with direct gaps over 1.2 eV, it missed the refractive index measured below the gap by 3% on average."}, "notes": ["The onsets share the error of HSE06's gap. In our tests on 44 magnetic insulators of 3d metals, HSE06 missed the measured gap, mostly an edge of absorption, by 0.7 eV on average, and was usually too wide.", "Coordinates of k are in the reciprocal axes of the conventional cell.", "The remaining notes are on the crystal's structure and ground state.", "r²SCAN can choose the wrong magnetic order, or give one to a crystal that really has none."], "caution": "Some of these results are doubtful; see the notes after them.", "structure": {"cell": {"a": 5.357, "b": 4.686, "c": 6.034, "beta": 92.93}, "sites": [["Cu", "2a", 0, 0.2467, 0], ["Pd", "2a", 0.4966, 0.2542, 0.7139], ["F", "2a", 0.1617, 0.493, 0.2054], ["F", "2a", 0.3086, 0.0258, 0.9716], ["F", "2a", 0.6929, 0.4794, 0.9861], ["F", "2a", 0.8403, 0.0167, 0.7752]], "relaxed_in": "r²SCAN", "starting_structure": "a calculated one from the Alexandria database"}, "values": {"refractive_index_at_long_wavelengths": 1.75, "electronic_permittivity": 3.08, "refractive_index_at_589_nm": 1.81, "refractive_index_at_589_nm_by_polarisation": {"at 20° from c": 1.77, "along b": 1.8, "at 23° from a": 1.85}, "birefringence_at_long_wavelengths": 0.066, "birefringence_at_589_nm": 0.073, "abbe_number": 19, "onset_of_direct_absorption_at_1_per_μm_eV": 3.87, "onset_above_band_gap_eV": 0.05, "onset_of_direct_absorption_at_10_per_μm_eV": 3.95, "direct_absorption_at_589_nm_per_μm": 0, "efficiency_of_an_ideal_solar_cell_0.5_μm_thick_by_direct_absorption_percent": 0.1}, "ground_state": {"method": "r²SCAN", "program": "dft", "energy_above_hull_meV_per_atom": 25, "magnetic_order": "antiferromagnetic"}, "notes_on_the_results": {"notes": ["Every transition is moved up by 2.47 eV, which makes the least direct gap 3.87 eV, as in HSE06. The band gap in HSE06 is 3.82 eV, and without phonons nothing is absorbed between the two.", "The transition across r²SCAN's least direct gap, at a point near k = (0.36, 0.22, 0.19), is forbidden or nearly so: its Kane energy 2|p|²/m is under 0.01 eV. No transition at that point up to 3.0 eV higher has a mean Kane energy of 1 eV. But absorption is strong just above that gap, so the transition across the least direct gap doesn't describe the edge.", "The polarisations' onsets lie close together: their spread, from where one reaches 1 per μm to where all do, is 0.01 eV.", "Up to 11 eV, the mean ε₂, smoothed by 0.1 eV, has peaks of 3.2 at 4.4 eV, 3.3 at 4.9 eV, 2.1 at 5.6 eV and 2.5 at 8.3 eV.", "The shift exceeds the gap that it corrects, so the strength of the absorption near the edge is uncertain. Where that absorption is strong, the index is uncertain too, even at long wavelengths. In a magnet one shift for all transitions is crude, and those within an ion's own shell, which colour many such crystals, are missing.", "The remaining notes are on the crystal's structure and ground state.", "The crystal's relaxation began in space group Pnc2 with 12 atoms in the primitive cell, and didn't keep that symmetry.", "Without a U, the gap in r²SCAN of a compound with moments on an open d shell can be several times too narrow."]}, "run_times": {"this_property": ["HSE06 single point with band energies (12 atoms, 54 k-points, bands at 8 k-points, spin-polarised): 64 s on 16 vCPUs (AMD EPYC).", "r²SCAN single point with independent-particle optics (12 atoms, 252 k-points, 126-point k-mesh for the optics, 110 bands, k·p interpolation between the k-points, spin-polarised): 75 s on 16 vCPUs (AMD EPYC).", "r²SCAN single point with independent-particle optics (12 atoms, 252 k-points, 1 k-point for the optics, 26 empty bands, spin-polarised): 1.7 min on 16 vCPUs (AMD EPYC).", "Together these used 64 vCPU-minutes."]}}